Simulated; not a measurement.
{"formula": "BaTi4O6", "space_group": "Pmm2", "property": "altermagnetism and spin splitting", "method": {"name": "r²SCAN+U (U = 1.4 eV on Ti)", "program": "dft", "known_error": "Its classing of a given order agreed with a second analysis for all 137 antiferromagnets in our tests, so it is as sure as the calculated order and structure."}, "notes": ["The remaining notes are on the crystal's structure and ground state.", "r²SCAN+U can choose the wrong magnetic order, or give one to a crystal that really has none.", "A U can give moments to a compound with one d electron that really has none, as it does the metal SrVO₃, and VO₂, whose ions really pair.", "With a U, an order of the d orbitals can distort a crystal far more than it really does."], "caution": "The crystal's structure or ground state is in some doubt; see the notes after the results.", "values": {"is_altermagnet": false, "largest_spin_moment_within_a_sphere_μB": 0.67, "best_other_order_less_best_altermagnet_meV_per_magnetic_atom": -69}, "structure": {"cell": {"a": 4.059, "b": 8.228, "c": 4.019}, "sites": [["Ba", "1a", 0, 0, 0], ["Ti", "1b", 0, 0.5, 0.4968], ["Ti", "1d", 0.5, 0.5, 0.9975], ["Ti", "2h", 0.5, 0.2378, 0.498], ["O", "1b", 0, 0.5, 0.9982], ["O", "1c", 0.5, 0, 0.5068], ["O", "2g", 0, 0.2497, 0.5025], ["O", "2h", 0.5, 0.2496, 0.0051]], "relaxed_in": "r²SCAN+U (U = 1.4 eV on Ti)", "starting_structure": "a calculated one from the Alexandria database"}, "ground_state": {"method": "r²SCAN+U", "program": "dft", "energy_above_hull_meV_per_atom": 62, "magnetic_order": "antiferromagnetic"}, "notes_on_the_results": {"notes": ["In the calculated order, spins are opposed in half of the Ti1–Ti2 pairs at 2.86 Å and in all of the Ti1–Ti1 pairs at 4.02 Å. An element's sites are numbered as they come in the structure. The real crystal's pattern can be another.", "It isn't an altermagnet, since a translation takes one spin's atoms to the other's, which makes the two spins' bands the same at every k-point. Of the orders that were searched, the best altermagnet lies 69 meV per magnetic atom higher. That compares the best order of each sort on the structure and k-points of the search's rougher runs, and so leaves out what each gains by relaxing.", "The remaining notes are on the crystal's structure and ground state.", "The crystal's structure is within 0.1 Å of space group P4/mmm.", "The crystal's relaxation began in space group P4/mmm with 11 atoms in the primitive cell, and didn't keep that symmetry.", "The lowest calculated mixture of competing phases rests on the fitted energy of Ti, with which that metal's compounds are usually off by 0.1 eV for each of its atoms, and seldom by over 0.3. Alloys and other metal-rich compounds of Ti are left out in r²SCAN+U, and one of them might lower the mixture.", "Against the structure on which the magnetic orders were first compared, the lowest one's relaxation strains the crystal by up to 1.2%."]}}